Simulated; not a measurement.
{"formula": "FeVO4", "space_group": "P-1", "property": "Bader charges", "method": {"name": "r²SCAN+U+rVV10 (U = 2.5 eV on Fe and 1 eV on V), with Bader's analysis of the density", "program": "our DFT code", "known_error": "In our tests on over 100 crystals, our DFT code's and VASP's mean charges of an element differed by 0.01 e in the median, and by about 0.3 e at most, in perchlorates, where our DFT code's match a calculation with all the electrons."}, "notes": ["Sites are numbered by element in the order of the structure's list, and are given only where an element's atoms differ by 0.05 e or more.", "A Bader charge is not an oxidation state: in a salt it's usually smaller, and in an alloy it also counts how the atoms share the space.", "Our own script averages the atoms' charges, and gives any maximum of the density on a bond between two like atoms of a non-metal or metalloid to those atoms.", "The remaining notes are on the crystal's structure and ground state.", "In our tests on oxides, the gap in r²SCAN with a U missed measured ones by 0.5 eV on average, and was about as often too wide as too narrow.", "r²SCAN+U+rVV10 can choose the wrong magnetic order, or give one to a crystal that really has none."], "caution": "The crystal's structure or ground state is in some doubt; see the notes after the results.", "values": {"mean_charges_e": {"Fe": 2.0, "V": 2.3, "O": -1.08}, "charges_of_unlike_sites_e": {"O1": -1.15, "O2": -0.98, "O3": -1.16, "O4": -1.01}, "mean_basin_volumes_Å3": {"Fe": 7.5, "V": 7.5, "O": 13.7}}, "structure": {"cell": {"a": 4.884, "b": 5.132, "c": 5.929, "alpha": 89.75, "beta": 72.55, "gamma": 80.79}, "sites": [["Fe", "2i", 0.0142, 0.2467, 0.3507], ["V", "2i", 0.3624, 0.1918, 0.7758], ["O", "2i", 0.2119, 0.3873, 0.5825], ["O", "2i", 0.238, 0.9065, 0.7982], ["O", "2i", 0.256, 0.8884, 0.3458], ["O", "2i", 0.265, 0.334, 0.0499]], "relaxed_in": "r²SCAN+U+rVV10 (U = 2.5 eV on Fe and 1 eV on V)", "starting_structure": "a calculated one from the Alexandria database"}, "ground_state": {"method": "r²SCAN+U+rVV10", "program": "our DFT code", "energy_above_hull_meV_per_atom": 6, "magnetic_order": "antiferromagnetic"}, "notes_on_the_results": {"notes": ["The remaining notes are on the crystal's structure and ground state.", "The crystal's relaxation began in space group P2_1/c with 24 atoms in the primitive cell, and didn't keep that symmetry.", "The crystal's strongest bonds, judged by their lengths, formed layers before its relaxation, and now form a three-dimensional network.", "The crystal lies 6 meV per atom above another structure of this formula, a measured one (COD 1544379) in space group Cmcm."]}, "run_times": {"this_property": ["Our DFT code, r²SCAN+U+rVV10 single point with Bader charges (24 atoms, 168 k-points, spin-polarised): 2.4 min on 16 vCPUs (Intel Xeon)."]}}